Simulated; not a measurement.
{"material": "Pd in Ru", "family": "solutes and basal stacking faults in ruthenium and titanium", "design": {"metal": "Ru", "solute": "Pd"}, "subject": "A solute's effect on the basal stacking fault I₂ of an hcp metal", "method": "The DFT code: r²SCAN with PAW at 420 eV and Gaussian smearing of 0.2 eV, extrapolated to none. Periodic stacks of six basal layers of four atoms, with and without the intrinsic fault I₂, have their atoms relaxed in a fixed cell, on a mesh of 17×17×6 k-points in Ru and 15×15×6 in Ti. A solute's volume comes from the stress in a crystal of 96 atoms, which the learned potential PET-OMat (for Ru) or PET-MAD (for Ti) relaxes first. V, Cr, Mn, Fe and Co are given a starting spin. If that potential finds that a rattle lowers any stack with the solute, all four start from its rattled minima, on a coarser mesh.", "check_against_measurements": {"summary": "No measured slope was found for any hcp metal, so the checks are on others. Five solutes' slopes in Cu and Ag were off by 60% of their size, and the ratio between two pure fcc metals' faults by about 30%. A sixth slope, of Mg in Al (Kritzinger 1967), whose measured change is within its own error, was missed by 36 mJ/m² for each at.%. The one hcp metal with a measured fault, Co, came out with the wrong sign (−75 mJ/m², against 27, Korner 1983), and so isn't offered.", "properties": {"slope of the stacking-fault energy": {"bar": "unchecked", "least_change_taken_as_resolved": "20 mJ/m² per at.%"}}}, "limits": "All is at 0 K. The solute takes the place of a metal atom and lies at random, so it doesn't gather at the fault, and whether it would dissolve or precipitate isn't tested. Each solute has six images of itself two bond lengths away in its layer, with their spins parallel, and the slope is that between 0 and 4.2 at.%. A solute with spin starts from one state in each cell, and no lower one is sought.", "values": [{"property": "volume that one dissolved atom adds", "value": 1.196, "unit": "Å³"}, {"property": "stacking-fault energy of the pure metal", "value": 702.062, "unit": "mJ/m²"}, {"property": "slope of the stacking-fault energy", "value": -25.031, "unit": "mJ/m² per at.%"}], "report": "Ru is hcp here, with a = 2.704 Å, c = 4.262 Å and a bulk modulus of 339 GPa.\nIn the grain, Pd (in place of one Ru, 12 neighbours at 2.67–2.72 Å and the next at 3.78) changes the volume by +1.20 Å³, or +9% of one Ru atom's. The learned potential PET-OMat relaxed that cell, and r²SCAN's forces on it were too small to ask for a further step.\nAt 0 K, the intrinsic stacking fault of pure Ru costs 702.1 mJ/m². With Pd as a quarter of the first, second or third layer from the fault, it costs 460.4, 631.1 or 701.8. Their mean, 597.8, stands for a random solution of 4.2 at.%, at that solution's own volume, so each at.% changes the fault's energy by -25.03 mJ/m².", "cells": [{"cell": "clean grain", "k_mesh": [5, 5, 5], "energy_eV": -565507.420461315, "stress_GPa": [[-0.1759, 0.0, -0.0], [0.0, -0.1759, -0.0], [-0.0, -0.0, -0.1115]], "total_site_moment_bohr_magnetons": 0.0, "start_made_by": "the ideal lattice", "start_angstrom": {"symbols": ["Ru", "Ru", "Ru", "Ru", "Ru", "Ru", "Ru", "Ru", "Ru", "Ru", "Ru", "Ru", "Ru", "Ru", "Ru", "Ru", "Ru", "Ru", "Ru", "Ru", "Ru", "Ru", "Ru", "Ru", "Ru", "Ru", "Ru", "Ru", "Ru", "Ru", "Ru", "Ru", "Ru", "Ru", "Ru", "Ru", "Ru", "Ru", "Ru", "Ru", "Ru", "Ru", "Ru", "Ru", "Ru", "Ru", "Ru", "Ru", "Ru", "Ru", "Ru", "Ru", "Ru", "Ru", "Ru", "Ru", "Ru", "Ru", "Ru", "Ru", "Ru", "Ru", "Ru", "Ru", "Ru", "Ru", "Ru", "Ru", "Ru", "Ru", "Ru", "Ru", "Ru", "Ru", "Ru", "Ru", "Ru", "Ru", "Ru", "Ru", "Ru", "Ru", "Ru", "Ru", "Ru", "Ru", "Ru", "Ru", "Ru", "Ru", "Ru", "Ru", "Ru", "Ru", "Ru", "Ru"], "cell": [[10.8148, 0.0, 0.0], [-5.4074, 9.365892, 0.0], [0.0, 0.0, 12.7848]], "positions": [[0.0, 0.0, 0.0], [0.0, 1.560982, 2.1308], [0.0, 0.0, 4.2616], [0.0, 1.560982, 6.3924], [0.0, 0.0, 8.5232], [0.0, 1.560982, 10.654], [-1.35185, 2.341473, 0.0], [-1.35185, 3.902455, 2.1308], [-1.35185, 2.341473, 4.2616], [-1.35185, 3.902455, 6.3924], [-1.35185, 2.341473, 8.5232], [-1.35185, 3.902455, 10.654], [-2.7037, 4.682946, 0.0], [-2.7037, 6.243928, 2.1308], [-2.7037, 4.682946, 4.2616], [-2.7037, 6.243928, 6.3924], [-2.7037, 4.682946, 8.5232], [-2.7037, 6.243928, 10.654], [-4.05555, 7.024419, 0.0], [-4.05555, 8.585401, 2.1308], [-4.05555, 7.024419, 4.2616], [-4.05555, 8.585401, 6.3924], [-4.05555, 7.024419, 8.5232], [-4.05555, 8.585401, 10.654], [2.7037, 0.0, 0.0], [2.7037, 1.560982, 2.1308], [2.7037, 0.0, 4.2616], [2.7037, 1.560982, 6.3924], [2.7037, 0.0, 8.5232], [2.7037, 1.560982, 10.654], [1.35185, 2.341473, 0.0], [1.35185, 3.902455, 2.1308], [1.35185, 2.341473, 4.2616], [1.35185, 3.902455, 6.3924], [1.35185, 2.341473, 8.5232], [1.35185, 3.902455, 10.654], [0.0, 4.682946, 0.0], [0.0, 6.243928, 2.1308], [0.0, 4.682946, 4.2616], [0.0, 6.243928, 6.3924], [0.0, 4.682946, 8.5232], [0.0, 6.243928, 10.654], [-1.35185, 7.024419, 0.0], [-1.35185, 8.585401, 2.1308], [-1.35185, 7.024419, 4.2616], [-1.35185, 8.585401, 6.3924], [-1.35185, 7.024419, 8.5232], [-1.35185, 8.585401, 10.654], [5.4074, 0.0, 0.0], [5.4074, 1.560982, 2.1308], [5.4074, 0.0, 4.2616], [5.4074, 1.560982, 6.3924], [5.4074, 0.0, 8.5232], [5.4074, 1.560982, 10.654], [4.05555, 2.341473, 0.0], [4.05555, 3.902455, 2.1308], [4.05555, 2.341473, 4.2616], [4.05555, 3.902455, 6.3924], [4.05555, 2.341473, 8.5232], [4.05555, 3.902455, 10.654], [2.7037, 4.682946, 0.0], [2.7037, 6.243928, 2.1308], [2.7037, 4.682946, 4.2616], [2.7037, 6.243928, 6.3924], [2.7037, 4.682946, 8.5232], [2.7037, 6.243928, 10.654], [1.35185, 7.024419, 0.0], [1.35185, 8.585401, 2.1308], [1.35185, 7.024419, 4.2616], [1.35185, 8.585401, 6.3924], [1.35185, 7.024419, 8.5232], [1.35185, 8.585401, 10.654], [8.1111, 0.0, 0.0], [8.1111, 1.560982, 2.1308], [8.1111, 0.0, 4.2616], [8.1111, 1.560982, 6.3924], [8.1111, 0.0, 8.5232], [8.1111, 1.560982, 10.654], [6.75925, 2.341473, 0.0], [6.75925, 3.902455, 2.1308], [6.75925, 2.341473, 4.2616], [6.75925, 3.902455, 6.3924], [6.75925, 2.341473, 8.5232], [6.75925, 3.902455, 10.654], [5.4074, 4.682946, 0.0], [5.4074, 6.243928, 2.1308], [5.4074, 4.682946, 4.2616], [5.4074, 6.243928, 6.3924], [5.4074, 4.682946, 8.5232], [5.4074, 6.243928, 10.654], [4.05555, 7.024419, 0.0], [4.05555, 8.585401, 2.1308], [4.05555, 7.024419, 4.2616], [4.05555, 8.585401, 6.3924], [4.05555, 7.024419, 8.5232], [4.05555, 8.585401, 10.654]]}, "relaxed_by_dft_angstrom": {"symbols": ["Ru", "Ru", "Ru", "Ru", "Ru", "Ru", "Ru", "Ru", "Ru", "Ru", "Ru", "Ru", "Ru", "Ru", "Ru", "Ru", "Ru", "Ru", "Ru", "Ru", "Ru", "Ru", "Ru", "Ru", "Ru", "Ru", "Ru", "Ru", "Ru", "Ru", "Ru", "Ru", "Ru", "Ru", "Ru", "Ru", "Ru", "Ru", "Ru", "Ru", "Ru", "Ru", "Ru", "Ru", "Ru", "Ru", "Ru", "Ru", "Ru", "Ru", "Ru", "Ru", "Ru", "Ru", "Ru", "Ru", "Ru", "Ru", "Ru", "Ru", "Ru", "Ru", "Ru", "Ru", "Ru", "Ru", "Ru", "Ru", "Ru", "Ru", "Ru", "Ru", "Ru", "Ru", "Ru", "Ru", "Ru", "Ru", "Ru", "Ru", "Ru", "Ru", "Ru", "Ru", "Ru", "Ru", "Ru", "Ru", "Ru", "Ru", "Ru", "Ru", "Ru", "Ru", "Ru", "Ru"], "cell": [[10.8148, 0.0, 0.0], [-5.4074, 9.365892, 0.0], [0.0, 0.0, 12.7848]], "positions": [[-0.0, -0.0, -0.0], [0.0, 1.560982, 2.1308], [-0.0, -0.0, 4.2616], [0.0, 1.560982, 6.3924], [-0.0, -0.0, 8.5232], [0.0, 1.560982, 10.654], [-1.35185, 2.341473, -0.0], [-1.35185, 3.902455, 2.1308], [-1.35185, 2.341473, 4.2616], [-1.35185, 3.902455, 6.3924], [-1.35185, 2.341473, 8.5232], [-1.35185, 3.902455, 10.654], [-2.7037, 4.682946, -0.0], [-2.7037, 6.243928, 2.1308], [-2.7037, 4.682946, 4.2616], [-2.7037, 6.243928, 6.3924], [-2.7037, 4.682946, 8.5232], [-2.7037, 6.243928, 10.654], [-4.05555, 7.024419, -0.0], [-4.05555, 8.585401, 2.1308], [-4.05555, 7.024419, 4.2616], [-4.05555, 8.585401, 6.3924], [-4.05555, 7.024419, 8.5232], [-4.05555, 8.585401, 10.654], [2.7037, -0.0, -0.0], [2.7037, 1.560982, 2.1308], [2.7037, -0.0, 4.2616], [2.7037, 1.560982, 6.3924], [2.7037, -0.0, 8.5232], [2.7037, 1.560982, 10.654], [1.35185, 2.341473, -0.0], [1.35185, 3.902455, 2.1308], [1.35185, 2.341473, 4.2616], [1.35185, 3.902455, 6.3924], [1.35185, 2.341473, 8.5232], [1.35185, 3.902455, 10.654], [-0.0, 4.682946, -0.0], [0.0, 6.243928, 2.1308], [-0.0, 4.682946, 4.2616], [0.0, 6.243928, 6.3924], [-0.0, 4.682946, 8.5232], [0.0, 6.243928, 10.654], [-1.35185, 7.024419, -0.0], [-1.35185, 8.585401, 2.1308], [-1.35185, 7.024419, 4.2616], [-1.35185, 8.585401, 6.3924], [-1.35185, 7.024419, 8.5232], [-1.35185, 8.585401, 10.654], [5.4074, -0.0, -0.0], [5.4074, 1.560982, 2.1308], [5.4074, -0.0, 4.2616], [5.4074, 1.560982, 6.3924], [5.4074, -0.0, 8.5232], [5.4074, 1.560982, 10.654], [4.05555, 2.341473, -0.0], [4.05555, 3.902455, 2.1308], [4.05555, 2.341473, 4.2616], [4.05555, 3.902455, 6.3924], [4.05555, 2.341473, 8.5232], [4.05555, 3.902455, 10.654], [2.7037, 4.682946, -0.0], [2.7037, 6.243928, 2.1308], [2.7037, 4.682946, 4.2616], [2.7037, 6.243928, 6.3924], [2.7037, 4.682946, 8.5232], [2.7037, 6.243928, 10.654], [1.35185, 7.024419, -0.0], [1.35185, 8.585401, 2.1308], [1.35185, 7.024419, 4.2616], [1.35185, 8.585401, 6.3924], [1.35185, 7.024419, 8.5232], [1.35185, 8.585401, 10.654], [8.1111, -0.0, -0.0], [8.1111, 1.560982, 2.1308], [8.1111, -0.0, 4.2616], [8.1111, 1.560982, 6.3924], [8.1111, -0.0, 8.5232], [8.1111, 1.560982, 10.654], [6.75925, 2.341473, -0.0], [6.75925, 3.902455, 2.1308], [6.75925, 2.341473, 4.2616], [6.75925, 3.902455, 6.3924], [6.75925, 2.341473, 8.5232], [6.75925, 3.902455, 10.654], [5.4074, 4.682946, -0.0], [5.4074, 6.243928, 2.1308], [5.4074, 4.682946, 4.2616], [5.4074, 6.243928, 6.3924], [5.4074, 4.682946, 8.5232], [5.4074, 6.243928, 10.654], [4.05555, 7.024419, -0.0], [4.05555, 8.585401, 2.1308], [4.05555, 7.024419, 4.2616], [4.05555, 8.585401, 6.3924], [4.05555, 7.024419, 8.5232], [4.05555, 8.585401, 10.654]]}}, {"cell": "grain with one Pd", "site": "in place of one Ru, 12 neighbours at 2.67–2.72 Å and the next at 3.78", "energy_from_the_grain_eV": 0.0, "k_mesh": [5, 5, 5], "energy_eV": -566601.7619136637, "stress_GPa": [[-0.438, 0.0, -0.0], [0.0, -0.438, -0.0], [-0.0, -0.0, -0.5263]], "total_site_moment_bohr_magnetons": 0.0, "start_made_by": "relaxation in the learned potential PET-OMat", "start_angstrom": {"symbols": ["Pd", "Ru", "Ru", "Ru", "Ru", "Ru", "Ru", "Ru", "Ru", "Ru", "Ru", "Ru", "Ru", "Ru", "Ru", "Ru", "Ru", "Ru", "Ru", "Ru", "Ru", "Ru", "Ru", "Ru", "Ru", "Ru", "Ru", "Ru", "Ru", "Ru", "Ru", "Ru", "Ru", "Ru", "Ru", "Ru", "Ru", "Ru", "Ru", "Ru", "Ru", "Ru", "Ru", "Ru", "Ru", "Ru", "Ru", "Ru", "Ru", "Ru", "Ru", "Ru", "Ru", "Ru", "Ru", "Ru", "Ru", "Ru", "Ru", "Ru", "Ru", "Ru", "Ru", "Ru", "Ru", "Ru", "Ru", "Ru", "Ru", "Ru", "Ru", "Ru", "Ru", "Ru", "Ru", "Ru", "Ru", "Ru", "Ru", "Ru", "Ru", "Ru", "Ru", "Ru", "Ru", "Ru", "Ru", "Ru", "Ru", "Ru", "Ru", "Ru", "Ru", "Ru", "Ru", "Ru"], "cell": [[10.8148, 0.0, 0.0], [-5.4074, 9.365892, 0.0], [0.0, 0.0, 12.7848]], "positions": [[0.000944, 0.003896, 0.004883], [0.000944, 1.574956, 2.16355], [0.000944, 0.003896, 4.269773], [0.000944, 1.565681, 6.397283], [0.000944, 0.003896, 8.524794], [0.000944, 1.574956, 10.631016], [-1.357941, 2.363843, 0.004883], [-1.352152, 3.909584, 2.139269], [-1.351721, 2.34748, 4.267365], [-1.350716, 3.906903, 6.397283], [-1.351721, 2.34748, 8.527202], [-1.352152, 3.909584, 10.655297], [-2.700155, 4.688344, 0.004883], [-2.700579, 6.245129, 2.139269], [-2.703021, 4.686689, 4.268309], [-2.702184, 6.247713, 6.397283], [-2.703021, 4.686689, 8.526258], [-2.700579, 6.245129, 10.655297], [-4.042124, 7.012986, 0.004883], [-4.045879, 8.584259, 2.16355], [-4.053185, 7.026555, 4.267365], [-4.053911, 8.588896, 6.397283], [-4.053185, 7.026555, 8.527202], [-4.045879, 8.584259, 10.631016], [2.72416, 0.000752, 0.004883], [2.703691, 1.564328, 2.132911], [2.706879, 0.003547, 4.267365], [2.704469, 1.564778, 6.397283], [2.706879, 0.003547, 8.527202], [2.703691, 1.564328, 10.661655], [1.359829, 2.363843, 0.004883], [1.35404, 3.909584, 2.139269], [1.353609, 2.34748, 4.267365], [1.352604, 3.906903, 6.397283], [1.353609, 2.34748, 8.527202], [1.35404, 3.909584, 10.655297], [0.000944, 4.687357, 0.004883], [0.000944, 6.247824, 2.135854], [0.000944, 4.688615, 4.266095], [0.000944, 6.247824, 6.397283], [0.000944, 4.688615, 8.528472], [0.000944, 6.247824, 10.658712], [-1.35046, 7.028058, 0.004883], [-1.347483, 8.58876, 2.139269], [-1.349371, 7.027429, 4.266095], [-1.350523, 8.588858, 6.397283], [-1.349371, 7.027429, 8.528472], [-1.347483, 8.58876, 10.655297], [5.408344, 0.000893, 0.004883], [5.408344, 1.565367, 2.138137], [5.408344, 0.004203, 4.268309], [5.408344, 1.565632, 6.397283], [5.408344, 0.004203, 8.526258], [5.408344, 1.565367, 10.656429], [4.057774, 2.346109, 0.004883], [4.056917, 3.906107, 2.138137], [4.05509, 2.344559, 4.266303], [4.057146, 3.905975, 6.397283], [4.05509, 2.344559, 8.528264], [4.056917, 3.906107, 10.656429], [2.702043, 4.688344, 0.004883], [2.702467, 6.245129, 2.139269], [2.70491, 4.686689, 4.268309], [2.704072, 6.247713, 6.397283], [2.70491, 4.686689, 8.526258], [2.702467, 6.245129, 10.655297], [1.352348, 7.028058, 0.004883], [1.349371, 8.58876, 2.139269], [1.351259, 7.027429, 4.266095], [1.352412, 8.588858, 6.397283], [1.351259, 7.027429, 8.528472], [1.349371, 8.58876, 10.655297], [8.092528, 0.000752, 0.004883], [8.112997, 1.564328, 2.132911], [8.109809, 0.003547, 4.267365], [8.112219, 1.564778, 6.397283], [8.109809, 0.003547, 8.527202], [8.112997, 1.564328, 10.661655], [6.758914, 2.346109, 0.004883], [6.759771, 3.906107, 2.138137], [6.761598, 2.344559, 4.266303], [6.759542, 3.905975, 6.397283], [6.761598, 2.344559, 8.528264], [6.759771, 3.906107, 10.656429], [5.408344, 4.685364, 0.004883], [5.408344, 6.248925, 2.132911], [5.408344, 4.688463, 4.266303], [5.408344, 6.248026, 6.397283], [5.408344, 4.688463, 8.528264], [5.408344, 6.248925, 10.661655], [4.044013, 7.012986, 0.004883], [4.047767, 8.584259, 2.16355], [4.055074, 7.026555, 4.267365], [4.055799, 8.588896, 6.397283], [4.055074, 7.026555, 8.527202], [4.047767, 8.584259, 10.631016]]}, "relaxed_by_dft_angstrom": {"symbols": ["Pd", "Ru", "Ru", "Ru", "Ru", "Ru", "Ru", "Ru", "Ru", "Ru", "Ru", "Ru", "Ru", "Ru", "Ru", "Ru", "Ru", "Ru", "Ru", "Ru", "Ru", "Ru", "Ru", "Ru", "Ru", "Ru", "Ru", "Ru", "Ru", "Ru", "Ru", "Ru", "Ru", "Ru", "Ru", "Ru", "Ru", "Ru", "Ru", "Ru", "Ru", "Ru", "Ru", "Ru", "Ru", "Ru", "Ru", "Ru", "Ru", "Ru", "Ru", "Ru", "Ru", "Ru", "Ru", "Ru", "Ru", "Ru", "Ru", "Ru", "Ru", "Ru", "Ru", "Ru", "Ru", "Ru", "Ru", "Ru", "Ru", "Ru", "Ru", "Ru", "Ru", "Ru", "Ru", "Ru", "Ru", "Ru", "Ru", "Ru", "Ru", "Ru", "Ru", "Ru", "Ru", "Ru", "Ru", "Ru", "Ru", "Ru", "Ru", "Ru", "Ru", "Ru", "Ru", "Ru"], "cell": [[10.8148, 0.0, 0.0], [-5.4074, 9.365892, 0.0], [0.0, 0.0, 12.7848]], "positions": [[0.000944, 0.003896, 0.004883], [0.000944, 1.574956, 2.16355], [0.000944, 0.003896, 4.269773], [0.000944, 1.565681, 6.397283], [0.000944, 0.003896, 8.524794], [0.000944, 1.574956, 10.631016], [-1.357941, 2.363843, 0.004883], [-1.352152, 3.909584, 2.139269], [-1.351721, 2.34748, 4.267365], [-1.350716, 3.906903, 6.397283], [-1.351721, 2.34748, 8.527202], [-1.352152, 3.909584, 10.655297], [-2.700155, 4.688344, 0.004883], [-2.700579, 6.245129, 2.139269], [-2.703021, 4.686689, 4.268309], [-2.702184, 6.247713, 6.397283], [-2.703021, 4.686689, 8.526258], [-2.700579, 6.245129, 10.655297], [-4.042125, 7.012986, 0.004883], [-4.045879, 8.584259, 2.16355], [-4.053186, 7.026555, 4.267365], [-4.053911, 8.588896, 6.397283], [-4.053186, 7.026555, 8.527202], [-4.045879, 8.584259, 10.631016], [2.72416, 0.000752, 0.004883], [2.703691, 1.564328, 2.132911], [2.706879, 0.003547, 4.267365], [2.704469, 1.564778, 6.397283], [2.706879, 0.003547, 8.527202], [2.703691, 1.564328, 10.661655], [1.359829, 2.363843, 0.004883], [1.35404, 3.909584, 2.139269], [1.353609, 2.34748, 4.267365], [1.352604, 3.906903, 6.397283], [1.353609, 2.34748, 8.527202], [1.35404, 3.909584, 10.655297], [0.000944, 4.687357, 0.004883], [0.000944, 6.247824, 2.135854], [0.000944, 4.688615, 4.266095], [0.000944, 6.247824, 6.397283], [0.000944, 4.688615, 8.528472], [0.000944, 6.247824, 10.658712], [-1.35046, 7.028058, 0.004883], [-1.347483, 8.58876, 2.139269], [-1.349371, 7.027429, 4.266095], [-1.350523, 8.588858, 6.397283], [-1.349371, 7.027429, 8.528472], [-1.347483, 8.58876, 10.655297], [5.408344, 0.000893, 0.004883], [5.408344, 1.565367, 2.138137], [5.408344, 0.004203, 4.268309], [5.408344, 1.565632, 6.397283], [5.408344, 0.004203, 8.526258], [5.408344, 1.565367, 10.656429], [4.057774, 2.346109, 0.004883], [4.056917, 3.906107, 2.138137], [4.05509, 2.344559, 4.266303], [4.057146, 3.905975, 6.397283], [4.05509, 2.344559, 8.528264], [4.056917, 3.906107, 10.656429], [2.702043, 4.688344, 0.004883], [2.702467, 6.245129, 2.139269], [2.70491, 4.686689, 4.268309], [2.704072, 6.247713, 6.397283], [2.70491, 4.686689, 8.526258], [2.702467, 6.245129, 10.655297], [1.352348, 7.028058, 0.004883], [1.349371, 8.58876, 2.139269], [1.351259, 7.027429, 4.266095], [1.352412, 8.588858, 6.397283], [1.351259, 7.027429, 8.528472], [1.349371, 8.58876, 10.655297], [8.092528, 0.000752, 0.004883], [8.112997, 1.564328, 2.132911], [8.109809, 0.003547, 4.267365], [8.112219, 1.564778, 6.397283], [8.109809, 0.003547, 8.527202], [8.112997, 1.564328, 10.661655], [6.758914, 2.346109, 0.004883], [6.759771, 3.906107, 2.138137], [6.761598, 2.344559, 4.266303], [6.759542, 3.905975, 6.397283], [6.761598, 2.344559, 8.528264], [6.759771, 3.906107, 10.656429], [5.408344, 4.685364, 0.004883], [5.408344, 6.248925, 2.132911], [5.408344, 4.688463, 4.266303], [5.408344, 6.248026, 6.397283], [5.408344, 4.688463, 8.528264], [5.408344, 6.248925, 10.661655], [4.044013, 7.012986, 0.004883], [4.047767, 8.584259, 2.16355], [4.055074, 7.026555, 4.267365], [4.055799, 8.588896, 6.397283], [4.055074, 7.026555, 8.527202], [4.047767, 8.584259, 10.631016]]}}, {"cell": "close-packed stack, pure, with no fault", "k_mesh": [17, 17, 6], "energy_eV": -141376.86864928063, "stress_GPa": [[-0.0061, -0.0, -0.0], [-0.0, -0.0061, 0.0], [-0.0, 0.0, -0.0593]], "total_site_moment_bohr_magnetons": 0.0, "start_made_by": "the ideal lattice", "start_angstrom": {"symbols": ["Ru", "Ru", "Ru", "Ru", "Ru", "Ru", "Ru", "Ru", "Ru", "Ru", "Ru", "Ru", "Ru", "Ru", "Ru", "Ru", "Ru", "Ru", "Ru", "Ru", "Ru", "Ru", "Ru", "Ru"], "cell": [[5.408, 0.0, 0.0], [2.704, 4.683465, 0.0], [0.0, 0.0, 12.786]], "positions": [[0.0, 0.0, 0.0], [6.76, 3.902888, 2.131], [1.352, 2.341733, 0.0], [5.408, 1.561155, 2.131], [2.704, 0.0, 0.0], [4.056, 3.902888, 2.131], [4.056, 2.341733, 0.0], [2.704, 1.561155, 2.131], [0.0, 0.0, 4.262], [6.76, 3.902888, 6.393], [1.352, 2.341733, 4.262], [5.408, 1.561155, 6.393], [2.704, 0.0, 4.262], [4.056, 3.902888, 6.393], [4.056, 2.341733, 4.262], [2.704, 1.561155, 6.393], [0.0, 0.0, 8.524], [6.76, 3.902888, 10.655], [1.352, 2.341733, 8.524], [5.408, 1.561155, 10.655], [2.704, 0.0, 8.524], [4.056, 3.902888, 10.655], [4.056, 2.341733, 8.524], [2.704, 1.561155, 10.655]]}, "relaxed_by_dft_angstrom": {"symbols": ["Ru", "Ru", "Ru", "Ru", "Ru", "Ru", "Ru", "Ru", "Ru", "Ru", "Ru", "Ru", "Ru", "Ru", "Ru", "Ru", "Ru", "Ru", "Ru", "Ru", "Ru", "Ru", "Ru", "Ru"], "cell": [[5.408, 0.0, 0.0], [2.704, 4.683465, 0.0], [0.0, 0.0, 12.786]], "positions": [[-0.0, 0.0, -0.0], [6.76, 3.902888, 2.131], [1.352, 2.341733, -0.0], [5.408, 1.561155, 2.131], [2.704, 0.0, -0.0], [4.056, 3.902888, 2.131], [4.056, 2.341733, -0.0], [2.704, 1.561155, 2.131], [-0.0, 0.0, 4.262], [6.76, 3.902888, 6.393], [1.352, 2.341733, 4.262], [5.408, 1.561155, 6.393], [2.704, 0.0, 4.262], [4.056, 3.902888, 6.393], [4.056, 2.341733, 4.262], [2.704, 1.561155, 6.393], [-0.0, 0.0, 8.524], [6.76, 3.902888, 10.655], [1.352, 2.341733, 8.524], [5.408, 1.561155, 10.655], [2.704, 0.0, 8.524], [4.056, 3.902888, 10.655], [4.056, 2.341733, 8.524], [2.704, 1.561155, 10.655]]}}, {"cell": "close-packed stack, pure, with a fault", "k_mesh": [17, 17, 6], "energy_eV": -141375.7587891387, "stress_GPa": [[0.8181, -0.0008, 0.0001], [-0.0008, 0.8171, -0.0001], [0.0001, -0.0001, -4.6224]], "total_site_moment_bohr_magnetons": 0.0, "start_made_by": "the ideal lattice", "start_angstrom": {"symbols": ["Ru", "Ru", "Ru", "Ru", "Ru", "Ru", "Ru", "Ru", "Ru", "Ru", "Ru", "Ru", "Ru", "Ru", "Ru", "Ru", "Ru", "Ru", "Ru", "Ru", "Ru", "Ru", "Ru", "Ru"], "cell": [[5.408, 0.0, 0.0], [2.704, 4.683465, 0.0], [-1.352, 0.780578, 12.786]], "positions": [[0.0, 0.0, 0.0], [6.76, 3.902888, 2.131], [1.352, 2.341733, 0.0], [5.408, 1.561155, 2.131], [2.704, 0.0, 0.0], [4.056, 3.902888, 2.131], [4.056, 2.341733, 0.0], [2.704, 1.561155, 2.131], [2.704, 4.683465, 4.262], [1.352, 3.902888, 6.393], [1.352, 2.341733, 4.262], [0.0, 1.561155, 6.393], [5.408, 4.683465, 4.262], [4.056, 3.902888, 6.393], [4.056, 2.341733, 4.262], [2.704, 1.561155, 6.393], [2.704, 4.683465, 8.524], [1.352, 3.902888, 10.655], [1.352, 2.341733, 8.524], [0.0, 1.561155, 10.655], [5.408, 4.683465, 8.524], [4.056, 3.902888, 10.655], [4.056, 2.341733, 8.524], [2.704, 1.561155, 10.655]]}, "relaxed_by_dft_angstrom": {"symbols": ["Ru", "Ru", "Ru", "Ru", "Ru", "Ru", "Ru", "Ru", "Ru", "Ru", "Ru", "Ru", "Ru", "Ru", "Ru", "Ru", "Ru", "Ru", "Ru", "Ru", "Ru", "Ru", "Ru", "Ru"], "cell": [[5.408, 0.0, 0.0], [2.704, 4.683465, 0.0], [-1.352, 0.780578, 12.786]], "positions": [[3.4e-05, -2e-05, 0.042559], [6.760016, 3.902878, 2.158645], [1.352034, 2.341713, 0.042559], [5.408016, 1.561146, 2.158645], [2.704034, -2e-05, 0.042559], [4.056016, 3.902878, 2.158645], [4.056034, 2.341713, 0.042559], [2.704016, 1.561146, 2.158645], [2.704011, 4.683459, 4.260442], [1.351989, 3.902894, 6.394558], [1.352011, 2.341726, 4.260442], [-1.1e-05, 1.561162, 6.394558], [5.408011, 4.683459, 4.260442], [4.055989, 3.902894, 6.394558], [4.056011, 2.341726, 4.260442], [2.703989, 1.561162, 6.394558], [2.703984, 4.683475, 8.496355], [1.351966, 3.902908, 10.612441], [1.351984, 2.341742, 8.496355], [-3.4e-05, 1.561175, 10.612441], [5.407984, 4.683475, 8.496355], [4.055966, 3.902908, 10.612441], [4.055984, 2.341742, 8.496355], [2.703966, 1.561175, 10.612441]]}}, {"cell": "close-packed stack, one Pd, with no fault", "k_mesh": [17, 17, 6], "energy_eV": -142471.11889250265, "stress_GPa": [[0.0898, -0.0, -0.0], [-0.0, 0.0898, -0.0], [-0.0, -0.0, -0.6284]], "total_site_moment_bohr_magnetons": 0.0, "start_made_by": "the ideal lattice", "start_angstrom": {"symbols": ["Pd", "Ru", "Ru", "Ru", "Ru", "Ru", "Ru", "Ru", "Ru", "Ru", "Ru", "Ru", "Ru", "Ru", "Ru", "Ru", "Ru", "Ru", "Ru", "Ru", "Ru", "Ru", "Ru", "Ru"], "cell": [[5.414, 0.0, 0.0], [2.707, 4.688662, 0.0], [0.0, 0.0, 12.801]], "positions": [[0.0, 0.0, 0.0], [6.7675, 3.907218, 2.1335], [1.3535, 2.344331, 0.0], [5.414, 1.562887, 2.1335], [2.707, 0.0, 0.0], [4.0605, 3.907218, 2.1335], [4.0605, 2.344331, 0.0], [2.707, 1.562887, 2.1335], [0.0, 0.0, 4.267], [6.7675, 3.907218, 6.4005], [1.3535, 2.344331, 4.267], [5.414, 1.562887, 6.4005], [2.707, 0.0, 4.267], [4.0605, 3.907218, 6.4005], [4.0605, 2.344331, 4.267], [2.707, 1.562887, 6.4005], [0.0, 0.0, 8.534], [6.7675, 3.907218, 10.6675], [1.3535, 2.344331, 8.534], [5.414, 1.562887, 10.6675], [2.707, 0.0, 8.534], [4.0605, 3.907218, 10.6675], [4.0605, 2.344331, 8.534], [2.707, 1.562887, 10.6675]]}, "relaxed_by_dft_angstrom": {"symbols": ["Pd", "Ru", "Ru", "Ru", "Ru", "Ru", "Ru", "Ru", "Ru", "Ru", "Ru", "Ru", "Ru", "Ru", "Ru", "Ru", "Ru", "Ru", "Ru", "Ru", "Ru", "Ru", "Ru", "Ru"], "cell": [[5.414, 0.0, 0.0], [2.707, 4.688662, 0.0], [0.0, 0.0, 12.801]], "positions": [[-0.0, -0.0, -0.0], [6.765088, 3.905825, 2.17045], [1.344828, 2.349338, -0.0], [5.414, 1.565673, 2.17045], [2.707, -0.010014, -0.0], [4.062912, 3.905825, 2.17045], [4.069172, 2.349338, 0.0], [2.707, 1.562887, 2.124524], [-0.0, -0.0, 4.277734], [6.765669, 3.906161, 6.4005], [1.353389, 2.344395, 4.265442], [5.414, 1.565001, 6.4005], [2.707, -0.000129, 4.265442], [4.062331, 3.906161, 6.4005], [4.060611, 2.344395, 4.265442], [2.707, 1.562887, 6.4005], [-0.0, -0.0, 8.523266], [6.765088, 3.905825, 10.63055], [1.353389, 2.344395, 8.535558], [5.414, 1.565673, 10.63055], [2.707, -0.000129, 8.535558], [4.062912, 3.905825, 10.63055], [4.060611, 2.344395, 8.535558], [2.707, 1.562887, 10.676476]]}}, {"cell": "close-packed stack, one Pd in layer 1 from a fault", "k_mesh": [17, 17, 6], "energy_eV": -142470.38943604124, "stress_GPa": [[0.8305, 0.0165, 0.0435], [0.0165, 0.8495, -0.0251], [0.0435, -0.0251, -4.7179]], "total_site_moment_bohr_magnetons": 0.0, "start_made_by": "the ideal lattice", "start_angstrom": {"symbols": ["Pd", "Ru", "Ru", "Ru", "Ru", "Ru", "Ru", "Ru", "Ru", "Ru", "Ru", "Ru", "Ru", "Ru", "Ru", "Ru", "Ru", "Ru", "Ru", "Ru", "Ru", "Ru", "Ru", "Ru"], "cell": [[5.414, 0.0, 0.0], [2.707, 4.688662, 0.0], [-1.3535, 0.781444, 12.801]], "positions": [[0.0, 0.0, 0.0], [6.7675, 3.907218, 2.1335], [1.3535, 2.344331, 0.0], [5.414, 1.562887, 2.1335], [2.707, 0.0, 0.0], [4.0605, 3.907218, 2.1335], [4.0605, 2.344331, 0.0], [2.707, 1.562887, 2.1335], [2.707, 4.688662, 4.267], [1.3535, 3.907218, 6.4005], [1.3535, 2.344331, 4.267], [-0.0, 1.562887, 6.4005], [5.414, 4.688662, 4.267], [4.0605, 3.907218, 6.4005], [4.0605, 2.344331, 4.267], [2.707, 1.562887, 6.4005], [2.707, 4.688662, 8.534], [1.3535, 3.907218, 10.6675], [1.3535, 2.344331, 8.534], [-0.0, 1.562887, 10.6675], [5.414, 4.688662, 8.534], [4.0605, 3.907218, 10.6675], [4.0605, 2.344331, 8.534], [2.707, 1.562887, 10.6675]]}, "relaxed_by_dft_angstrom": {"symbols": ["Pd", "Ru", "Ru", "Ru", "Ru", "Ru", "Ru", "Ru", "Ru", "Ru", "Ru", "Ru", "Ru", "Ru", "Ru", "Ru", "Ru", "Ru", "Ru", "Ru", "Ru", "Ru", "Ru", "Ru"], "cell": [[5.414, 0.0, 0.0], [2.707, 4.688662, 0.0], [-1.3535, 0.781444, 12.801]], "positions": [[-0.000329, 0.00019, 0.007976], [6.766972, 3.908376, 2.188963], [1.340873, 2.351621, 0.042521], [5.412733, 1.562765, 2.188963], [2.70549, -0.014545, 0.040881], [4.059857, 3.907589, 2.191387], [4.072341, 2.352911, 0.040881], [2.707304, 1.562712, 2.157313], [2.707776, 4.688214, 4.268342], [1.352974, 3.908014, 6.400022], [1.351873, 2.34527, 4.275536], [-0.000952, 1.562945, 6.400022], [5.412906, 4.68599, 4.270008], [4.061202, 3.906813, 6.410468], [4.062267, 2.346614, 4.270008], [2.708416, 1.56207, 6.383941], [2.706332, 4.689048, 8.499544], [1.35155, 3.86795, 10.60328], [1.353924, 2.344086, 8.513967], [0.033032, 1.58421, 10.60328], [5.415584, 4.689681, 8.506707], [4.065237, 3.904483, 10.640763], [4.060409, 2.34245, 8.506707], [2.674227, 1.581809, 10.598518]]}}, {"cell": "close-packed stack, one Pd in layer 2 from a fault", "k_mesh": [17, 17, 6], "energy_eV": -142470.1189826292, "stress_GPa": [[0.9245, 0.0315, 0.0118], [0.0315, 0.9609, -0.0068], [0.0118, -0.0068, -5.1302]], "total_site_moment_bohr_magnetons": 0.0, "start_made_by": "the ideal lattice", "start_angstrom": {"symbols": ["Ru", "Pd", "Ru", "Ru", "Ru", "Ru", "Ru", "Ru", "Ru", "Ru", "Ru", "Ru", "Ru", "Ru", "Ru", "Ru", "Ru", "Ru", "Ru", "Ru", "Ru", "Ru", "Ru", "Ru"], "cell": [[5.414, 0.0, 0.0], [2.707, 4.688662, 0.0], [-1.3535, 0.781444, 12.801]], "positions": [[0.0, 0.0, 0.0], [6.7675, 3.907218, 2.1335], [1.3535, 2.344331, 0.0], [5.414, 1.562887, 2.1335], [2.707, 0.0, 0.0], [4.0605, 3.907218, 2.1335], [4.0605, 2.344331, 0.0], [2.707, 1.562887, 2.1335], [2.707, 4.688662, 4.267], [1.3535, 3.907218, 6.4005], [1.3535, 2.344331, 4.267], [-0.0, 1.562887, 6.4005], [5.414, 4.688662, 4.267], [4.0605, 3.907218, 6.4005], [4.0605, 2.344331, 4.267], [2.707, 1.562887, 6.4005], [2.707, 4.688662, 8.534], [1.3535, 3.907218, 10.6675], [1.3535, 2.344331, 8.534], [-0.0, 1.562887, 10.6675], [5.414, 4.688662, 8.534], [4.0605, 3.907218, 10.6675], [4.0605, 2.344331, 8.534], [2.707, 1.562887, 10.6675]]}, "relaxed_by_dft_angstrom": {"symbols": ["Ru", "Pd", "Ru", "Ru", "Ru", "Ru", "Ru", "Ru", "Ru", "Ru", "Ru", "Ru", "Ru", "Ru", "Ru", "Ru", "Ru", "Ru", "Ru", "Ru", "Ru", "Ru", "Ru", "Ru"], "cell": [[5.414, 0.0, 0.0], [2.707, 4.688662, 0.0], [-1.3535, 0.781444, 12.801]], "positions": [[0.042677, 0.025518, -0.008754], [6.766347, 3.907884, 2.142657], [1.352739, 2.294612, -0.008754], [5.423651, 1.557315, 2.167065], [2.660669, 0.026749, -0.007434], [4.060824, 3.918914, 2.165252], [4.061974, 2.34348, 0.062784], [2.697033, 1.556758, 2.165252], [2.709352, 4.689181, 4.303545], [1.353207, 3.907387, 6.399748], [1.354226, 2.342035, 4.303545], [-0.000263, 1.563039, 6.407272], [5.413349, 4.689038, 4.311817], [4.061141, 3.907338, 6.399509], [4.061239, 2.343904, 4.264587], [2.707216, 1.562272, 6.399509], [2.708801, 4.685206, 8.498893], [1.33912, 3.91552, 10.621233], [1.357394, 2.344499, 8.498893], [0.001, 1.56231, 10.663742], [5.412908, 4.689293, 8.511915], [4.074117, 3.916575, 10.629905], [4.057574, 2.34602, 8.487914], [2.705705, 1.546417, 10.629905]]}}, {"cell": "close-packed stack, one Pd in layer 3 from a fault", "k_mesh": [17, 17, 6], "energy_eV": -142470.00700930174, "stress_GPa": [[0.9121, 0.0054, 0.0096], [0.0054, 0.9184, -0.0055], [0.0096, -0.0055, -5.2065]], "total_site_moment_bohr_magnetons": 0.0, "start_made_by": "the ideal lattice", "start_angstrom": {"symbols": ["Ru", "Ru", "Ru", "Ru", "Ru", "Ru", "Ru", "Ru", "Pd", "Ru", "Ru", "Ru", "Ru", "Ru", "Ru", "Ru", "Ru", "Ru", "Ru", "Ru", "Ru", "Ru", "Ru", "Ru"], "cell": [[5.414, 0.0, 0.0], [2.707, 4.688662, 0.0], [-1.3535, 0.781444, 12.801]], "positions": [[0.0, 0.0, 0.0], [6.7675, 3.907218, 2.1335], [1.3535, 2.344331, 0.0], [5.414, 1.562887, 2.1335], [2.707, 0.0, 0.0], [4.0605, 3.907218, 2.1335], [4.0605, 2.344331, 0.0], [2.707, 1.562887, 2.1335], [2.707, 4.688662, 4.267], [1.3535, 3.907218, 6.4005], [1.3535, 2.344331, 4.267], [-0.0, 1.562887, 6.4005], [5.414, 4.688662, 4.267], [4.0605, 3.907218, 6.4005], [4.0605, 2.344331, 4.267], [2.707, 1.562887, 6.4005], [2.707, 4.688662, 8.534], [1.3535, 3.907218, 10.6675], [1.3535, 2.344331, 8.534], [-0.0, 1.562887, 10.6675], [5.414, 4.688662, 8.534], [4.0605, 3.907218, 10.6675], [4.0605, 2.344331, 8.534], [2.707, 1.562887, 10.6675]]}, "relaxed_by_dft_angstrom": {"symbols": ["Ru", "Ru", "Ru", "Ru", "Ru", "Ru", "Ru", "Ru", "Pd", "Ru", "Ru", "Ru", "Ru", "Ru", "Ru", "Ru", "Ru", "Ru", "Ru", "Ru", "Ru", "Ru", "Ru", "Ru"], "cell": [[5.414, 0.0, 0.0], [2.707, 4.688662, 0.0], [-1.3535, 0.781444, 12.801]], "positions": [[0.003169, -0.00183, 0.026812], [6.771546, 3.911467, 2.128758], [1.339864, 2.352203, 0.044859], [5.412344, 1.557259, 2.128758], [2.703407, -0.017605, 0.042063], [4.055876, 3.909888, 2.127676], [4.073949, 2.356245, 0.042063], [2.707731, 1.562465, 2.172523], [2.707799, 4.688201, 4.280159], [1.350364, 3.906617, 6.435904], [1.34356, 2.35007, 4.26411], [-0.001048, 1.565904, 6.435904], [5.413743, 4.677185, 4.263668], [4.064055, 3.905166, 6.438465], [4.070311, 2.350292, 4.263668], [2.708239, 1.562172, 6.390349], [2.706448, 4.688981, 8.515954], [1.34762, 3.890134, 10.623734], [1.355185, 2.343358, 8.50278], [0.011856, 1.576522, 10.623734], [5.414396, 4.690393, 8.50635], [4.065797, 3.90416, 10.633822], [4.059198, 2.343123, 8.50635], [2.696591, 1.568897, 10.611538]]}}], "run_times": ["r²SCAN lattice constants in the DFT code (2 atoms): 54 s on 16 vCPUs (Intel Xeon).", "r²SCAN equation of state in the DFT code (2 atoms): 19 s on 16 vCPUs (AMD EPYC).", "vibrations with the learned potential PET-OMat (96 atoms): 56 s on 16 vCPUs (AMD EPYC).", "search for sites, and vibrations, with the learned potential PET-OMat (96 atoms): 96 s on 16 vCPUs (AMD EPYC).", "r²SCAN relaxation, 4 runs (24 to 96 atoms): 39 to 161 s each on 16 vCPUs (AMD EPYC, Intel Xeon).", "r²SCAN relaxation, 4 runs (24 atoms): 171 to 988 s each on 60 vCPUs (AMD EPYC).", "search for states of lower symmetry with the learned potential PET-OMat (24 atoms): 14 s on 16 vCPUs (AMD EPYC)."]}